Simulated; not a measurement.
{"formula": "Pd2SnSb", "space_group": "P-6m2", "property": "optical response and colour of a metal", "method": {"name": "r²SCAN", "program": "dft", "known_error": "In our tests on 21 metals, its reflectance near 633 nm missed the measured one by 4 percentage points in the median, but by 19 to 28 in copper, TiN and AuAl₂, and in an earlier test by 38 in VN."}, "notes": ["The spectrum is that of independent particles, without local fields or spin–orbit coupling. The free electrons' damping isn't calculated, but taken as 0.1 eV. The transitions between bands are smeared by 0.1 eV, and their lifetimes, which would smooth peaks and dips, are left out.", "A reflectance is a flat surface's at normal incidence, and the colour is that of its mirror reflection in daylight. They and ε are means over polarisations. The film is free-standing and has that mean ε, and the sunlight is AM1.5G. The sphere is far smaller than the wavelength, and a value for a range is a mean over photon energy.", "The lowest plasmon is taken as the first energy at which ε₁ rises through zero with an ε₂ under 2, or under 5 if that zero is sharp. The strongest peak of energy loss can lie far higher. Over 8 eV ε₁ often grazes zero, so the plasmon can be many eV wide, and another zero could have counted. Its energy hasn't been tested against measurement."], "values": {"unscreened_plasma_energy_of_free_electrons_eV": 6.4, "least_unscreened_plasma_energy_over_polarisations_eV": 5.75, "polarisation_of_plasmon_and_onset": "across c", "lowest_plasmon_eV": 14.99, "interband_onset_eV": null, "reflectance_percent": {"450 nm": 56, "550 nm": 68, "633 nm": 67, "650 nm": 66}, "permittivity_at_633_nm": {"ε1": -12, "ε2": 17}, "interband_ε2": {"0.5 eV": 58, "0.75 eV": 43, "1 eV": 28, "1.25 eV": 25, "1.5 eV": 22, "2 eV": 16, "3 eV": 8.5, "5 eV": 6.1}, "plasmonic_quality_−ε1/ε2_at_633_nm": 0.68, "colour_CIELAB": {"L*": 85, "a*": -3, "b*": 9, "C*": 10}, "sunlight_absorbed_by_an_opaque_piece_percent": 32, "daylight_through_a_10_nm_film_percent": 28, "width_of_hyperbolic_range_eV": 0.0, "absorption_of_a_small_sphere_in_water_um2_per_um3": {"400 to 700 nm": 20, "700 to 1350 nm": 5.1}, "mean_interband_ε2_from_800_to_2500_nm": 34}, "structure": {"cell": {"a": 4.063, "c": 5.679}, "sites": [["Pd", "2g", 0, 0, 0.25], ["Sn", "1c", "1/3", "2/3", 0], ["Sb", "1f", "2/3", "1/3", 0.5]], "relaxed_in": "r²SCAN", "starting_structure": "a calculated one, made by putting other elements into a structure from the Materials Project or the Crystallography Open Database and relaxing it with the learned potential PET-OMat"}, "ground_state": {"method": "r²SCAN", "program": "dft", "energy_above_hull_meV_per_atom": 0, "magnetic_order": "none"}, "notes_on_the_results": {"notes": ["The free electrons' plasma energy is 6.40 eV (6.7 across c and 5.8 along c). The plasmon is given for light polarised across c, where the crystal conducts best. That polarisation's ε₁ first rises through zero at 9.11 eV, but with an ε₂ of 2.6 that is too damped to count as a plasmon. With such a loss a zero counts only if its width is under a fifth of its energy, and this one's width is 7.77 eV. The lowest zero that is sharp, or has little loss, is the plasmon at 14.99 eV.", "Up to 8 eV, the mean ε₂ of the transitions between bands has a local peak of 58 at 0.5 eV. For light polarised across c, the ε₂ of the transitions between bands is already over 1 at 0.3 eV, the lowest energy that is looked at, so no onset is given. A clear window, in which it stays under 1 just above the plasmon, is looked for only where the plasmon lies under 5 eV.", "At 633 nm, by axis, ε is −20 + 17i across c and 3.8 + 17i along c. Depending on the polarisation, it reflects 76% across c and 47% along c, a contrast of 29 points.", "The absorption of a small sphere of it in water has no strong, clear peak between 0.5 and 5 eV, but rises to 80 μm² per μm³ by 5 eV. The sphere's plasmon needs ε₁ near −3.5 and a small ε₂.", "From 3.24 eV to 3.92 eV, ε₁ is negative for one polarisation and positive for another, and that is the widest of several such stretches. But to count as hyperbolic it has to be larger in size than ε₂ in both, and no such range is 0.05 eV wide. Within that stretch it comes nearest at 3.57 eV, where ε is −2.1 + 9.3i across c and 2.1 + 9.4i along c."]}, "run_times": {"this_property": ["r²SCAN single point with independent-particle optics (4 atoms, 968 k-points, 34 empty bands): 5.8 min on 4 vCPUs (AMD EPYC)."]}}